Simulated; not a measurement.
{"formula": "V3Cr2B6", "space_group": "Cmmm", "property": "magnetic ground state among collinear orders", "method": {"name": "r²SCAN", "program": "dft", "known_error": "On metals of V to Ni other than oxides and halides in our tests, it told rightly whether a magnet has a net moment or is an antiferromagnet in 82 of 96, made strong magnets' net moments 14% too large on average, and gave moments to 13 of 22 that have no magnetic order. Its competing phases and elements may have used any of our builds. Put on one zero, their energies agreed within 0.13 meV per atom in nine of ten, but about one magnetic run in fifty ended in another state."}, "notes": ["r²SCAN puts the magnetic metals Cr, Fe and Co too low in energy beside many of their compounds, so one that has been made can seem unstable, most of all where that element is among its competing phases."], "structure": {"cell": {"a": 2.948, "b": 20.958, "c": 2.972}, "sites": [["V", "2a", 0, 0, 0], ["V", "4j", 0, 0.1939, 0.5], ["Cr", "4i", 0, 0.3831, 0], ["B", "4i", 0, 0.2741, 0], ["B", "4j", 0, 0.0858, 0.5], ["B", "4j", 0, 0.4587, 0.5]], "relaxed_in": "r²SCAN", "starting_structure": "a calculated one, made by putting other elements into a structure from the Materials Project or the Crystallography Open Database and relaxing it with the learned potential PET-OMat"}, "values": {"magnetic_order": "none", "kind_of_order_is_decided_in_this_method": true, "net_moment_μB_per_formula_unit": 0.0}, "ground_state": {"method": "r²SCAN", "program": "dft", "energy_above_hull_meV_per_atom": 16}, "notes_on_the_results": {"notes": ["No lower state came from starting with parallel or opposed spins. The first, coarse run had moments, which died in the relaxation."]}}